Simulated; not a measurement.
{"material": "amorphous Hf₄₉La₂₁Zr₁₇Al₁₃ oxynitride with 6% N", "nominal_atomic_percent": {"Al": 4.68, "Hf": 17.65, "La": 7.56, "N": 3.84, "O": 60.15, "Zr": 6.12}, "how_its_cells_were_made": "The learned potential PET-MAD-S 1.6 cooled 6 melts of about 99 atoms (starting temperature 4100 to 4500 K) at 89 to 99 K/ps, with its pressure corrected to DFT's, to 45% of their starting temperature, and then to 300 K in a few ps. VASP, in r²SCAN+rVV10 without spin, then relaxed each glass's atoms and volume at 0 K. Springs kept the hot anions from pairing. So fast a quench leaves more disorder than a real glass has, and the composition may really crystallise or unmix.", "cell": "Number 5 of 6. One cell's values scatter about the glass's.", "atoms_in_the_cell": {"Al": 4, "Hf": 18, "La": 8, "N": 4, "O": 60, "Zr": 6}, "structure": {"method": "A learned potential's quench, last relaxed in r²SCAN+rVV10 by our DFT code.", "cubic_cell_side_angstrom": 11.206, "positions_angstrom": {"Al": [[0.74, 7.95, 1.28], [6.17, 9.26, 8.23], [4.05, 4.94, 3.17], [10.93, 0.31, 5.79]], "Hf": [[11.02, 3.66, 5.74], [8.48, 5.9, 5.78], [8.92, 7.65, 2.94], [6.54, 10.72, 2.12], [4.99, 10.86, 5.08], [0.92, 10.44, 9.95], [6.24, 2.97, 4.73], [6.82, 4.61, 1.67], [8.51, 9.21, 5.78], [2.66, 9.37, 6.64], [6.18, 0.6, 10.32], [9.42, 2.19, 0.03], [1.7, 6.25, 8.38], [9.57, 8.04, 8.58], [3.45, 9.18, 2.71], [3.09, 4.34, 5.99], [3.56, 0.66, 8.55], [5.42, 3.16, 7.94]], "La": [[5.29, 7.23, 4.99], [0.95, 2.93, 8.75], [0.46, 7.87, 4.88], [9.09, 9.94, 0.18], [0.82, 0.43, 2.15], [9.71, 5.64, 10.97], [3.77, 5.05, 11.09], [0.75, 4.23, 2.44]], "N": [[4.51, 8.35, 1.06], [1.62, 9.22, 0.17], [3.5, 9.04, 4.81], [5.68, 8.15, 9.65]], "O": [[7.3, 2.47, 8.07], [4.86, 1.95, 9.5], [5.0, 3.55, 1.29], [6.78, 10.33, 5.73], [8.02, 1.84, 5.17], [6.05, 5.84, 0.2], [8.21, 3.72, 0.41], [2.46, 9.88, 8.68], [2.82, 5.15, 1.98], [5.14, 4.09, 6.16], [3.52, 5.92, 7.24], [5.63, 5.68, 3.01], [5.27, 4.75, 9.07], [6.75, 10.1, 0.1], [4.85, 8.57, 7.18], [3.14, 11.12, 2.57], [4.36, 10.74, 10.09], [9.68, 7.69, 6.57], [10.96, 6.64, 9.07], [10.4, 2.33, 1.79], [2.18, 2.29, 1.83], [10.09, 3.6, 4.03], [4.27, 3.27, 3.85], [9.7, 4.73, 6.76], [0.34, 6.22, 1.04], [5.49, 0.89, 1.02], [1.5, 7.72, 6.98], [5.69, 1.52, 6.21], [3.45, 5.78, 4.6], [7.35, 4.61, 4.95], [3.19, 7.05, 9.56], [9.97, 6.36, 4.19], [8.35, 0.36, 2.16], [6.25, 11.02, 8.36], [8.26, 6.15, 1.74], [7.64, 7.66, 4.65], [10.29, 8.51, 1.63], [3.66, 11.17, 6.64], [10.89, 0.4, 11.18], [7.88, 8.99, 7.82], [8.57, 7.69, 10.3], [10.7, 0.8, 4.1], [0.92, 10.24, 5.96], [5.54, 0.97, 3.62], [10.46, 9.64, 9.24], [1.54, 3.85, 4.65], [3.31, 2.66, 7.55], [0.0, 1.89, 6.63], [7.28, 3.01, 2.9], [5.47, 9.6, 3.44], [1.25, 4.67, 7.04], [1.93, 4.7, 9.71], [9.78, 9.16, 4.24], [10.46, 3.42, 10.2], [9.35, 10.99, 6.47], [7.55, 8.82, 1.95], [1.61, 8.29, 2.79], [1.88, 1.02, 9.54], [6.78, 6.45, 7.01], [8.19, 0.89, 10.36]], "Zr": [[6.42, 7.79, 0.36], [9.05, 1.97, 3.41], [4.14, 1.92, 2.22], [5.2, 6.59, 8.28], [7.55, 0.88, 6.94], [3.66, 8.85, 10.46]]}}, "density": {"method": "The volume that VASP's r²SCAN+rVV10 gave after the learned potential's quench.", "known_error": "It was 4% from the measured density (root mean square) in 45 oxide glasses and dense films.", "g_per_cm3": 7.07}, "thermal_conductivity": {"method": "Calculated by the harmonic theory of Allen and Feldman, in r²SCAN+rVV10 without spin, by our plane-wave PAW DFT code. That relaxed the cell's atoms again at its volume, to 0.003 eV/Å, and found its force constants by perturbation theory, at 500 eV and Γ. They were interpolated to 4×4×4 wavevectors, with the long-ranged forces of the Born charges. A mode's diffusivity sums its couplings to the others by the heat flux, and we gave that sum's delta function a Gaussian's standard deviation of 1.1 meV, which is four spacings of the lower half of the modes. The modes have Bose–Einstein statistics, and the structure is frozen at every temperature. Anharmonicity, the long free paths of sound waves, any electrons' heat and a film's interfaces are left out.", "known_error": "It usually reads low, and it failed its check on films. For about 55 bulk oxide glasses at room temperature, it gave a median 0.8 of the measured value, and 0.65 to 1.1 for eight in ten. About a quarter of those were measured as diffusivities, which we multiplied by our own heat capacities. For 19 oxide and nitride films the median was 0.8 too, but that range was 0.5 to 1.6, and it predicted the changes between one laboratory's films no better than assuming none. In–Zn and In–Ga–Zn oxides read 0.45 to 0.75, and no oxide of Hf or Zr could be checked. Other temperatures are nearly unchecked, and the cold values can be much lower still, as Si₃N₄'s was at 100 K.", "at_300_k_w_per_m_k": 0.73, "along_x_y_and_z_at_300_k_w_per_m_k": [0.755, 0.702, 0.733], "by_temperature_w_per_m_k": {"100 K": 0.375, "150 K": 0.507, "200 K": 0.606, "250 K": 0.678, "300 K": 0.73, "400 K": 0.795, "500 K": 0.831, "600 K": 0.853}}, "dielectric_response": {"method": "Perturbation theory in r²SCAN+rVV10 by our DFT code, on a shifted 2×2×2 mesh, with the ions' part from the harmonic modes at Γ. One soft mode can dominate that part in a cell.", "known_error": "These weren't themselves checked against measurements. In 356 oxide cells both constants were a median 2% above those of a method in VASP, whose static constant erred by about 25% against measured oxides. That one was 1.6 to 1.8 times too high for five of nine films with much La or Zr, and only 0.4 to 0.6 of the four highest measured constants, those of Nb₂O₅, SrTa₂O₆, LaLuO₃ and a bismuth borate.", "electronic_dielectric_constant": 4.19, "static_dielectric_constant": 19.3, "mean_born_charges_e": {"Al": 2.86, "Hf": 4.81, "La": 4.15, "N": -3.04, "O": -2.48, "Zr": 4.95}}, "run_times": ["r²SCAN+rVV10 relaxation, perturbation theory with a field and Allen–Feldman sums in our DFT code (100 atoms): 938 s on 16 vCPUs (AMD EPYC)."]}